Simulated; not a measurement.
{"formula": "BaCa2Zn2Sn2", "space_group": "R-3m", "property": "electric field gradients and quadrupole couplings", "method": {"name": "r²SCAN", "program": "dft", "known_error": "In our tests on 74 crystals, 83 quadrupole couplings of various elements lay typically 10% from the measured ones, and within 25% four times in five, though small ones can be far off."}, "notes": ["The gradients are for atoms at rest. Vzz is the tensor's principal value of largest size. A coupling is the size of eQVzz/h, for the isotope's tabulated quadrupole moment Q (Stone, IAEA, INDC(NDS)-0833, 2021).", "Spin–orbit coupling is left out, which can move the gradients at and beside Sn. In our tests it moved some heavy elements' by next to nothing, and Bi's in Bi₂Se₃ by over half."], "caution": "Some of these results are doubtful; see the notes after them.", "values": {"sites": {"Ba": {"Vzz_1e21_V_per_m2": 0.53, "asymmetry": 0.0, "isotope": "137Ba", "quadrupole_coupling_size_MHz": 3.02, "highest_NQR_line_MHz": 1.51}, "Ca": {"Vzz_1e21_V_per_m2": 0.74, "asymmetry": 0.0, "isotope": "43Ca", "quadrupole_coupling_size_MHz": 0.735, "highest_NQR_line_MHz": 0.157}, "Zn": {"Vzz_1e21_V_per_m2": 0.39, "asymmetry": 0.0, "Vzz_axis": "along c (towards a neighbouring Zn)", "isotope": "67Zn", "quadrupole_coupling_size_MHz": 1.15, "highest_NQR_line_MHz": 0.344}, "Sn": {"Vzz_1e21_V_per_m2": -12.3, "asymmetry": 0.0}}}, "structure": {"cell": {"a": 4.881, "c": 28.927}, "sites": [["Ba", "3a", 0, 0, 0], ["Ca", "6c", 0, 0, 0.1376], ["Zn", "6c", 0, 0, 0.4462], ["Sn", "6c", 0, 0, 0.2521]], "relaxed_in": "r²SCAN", "starting_structure": "a calculated one from the Alexandria database"}, "ground_state": {"method": "r²SCAN", "program": "dft", "energy_above_hull_meV_per_atom": 99, "magnetic_order": "none"}, "notes_on_the_results": {"notes": ["At Ba, Ca and Sn, a coarser mesh of k-points may change the gradient by up to a quarter, or by 0.04 × 10²¹ V/m² where it is small."]}, "run_times": {"this_property": ["r²SCAN single point with electric field gradients, 2 runs (7 atoms): 7 s (1,323 k-points) and 14 s (2,646 k-points) on 16 vCPUs (AMD EPYC)."]}}